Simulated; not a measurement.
{"formula": "ScNiCuIn", "space_group": "F-43m", "property": "optical response and colour of a metal", "method": {"name": "r²SCAN", "program": "dft", "known_error": "In our tests on 21 metals, its reflectance near 633 nm missed the measured one by 4 percentage points in the median, but by 19 to 28 in copper, TiN and AuAl₂, and in an earlier test by 38 in VN."}, "notes": ["The spectrum is that of independent particles, without local fields or spin–orbit coupling. The free electrons' damping isn't calculated, but taken as 0.1 eV. The transitions between bands are smeared by 0.1 eV, and their lifetimes, which would smooth peaks and dips, are left out.", "A reflectance is a flat surface's at normal incidence, and the colour is that of its mirror reflection in daylight. They and ε are means over polarisations. The film is free-standing and has that mean ε, and the sunlight is AM1.5G. The sphere is far smaller than the wavelength, and a value for a range is a mean over photon energy. The dip is the lowest clear local minimum from 390 to 750 nm, and its place is only rough.", "r²SCAN puts the filled d bands of Cu too high, so any transitions from them begin too low, in a true metal by some tenths of an eV.", "The lowest plasmon is taken as the first energy at which ε₁ rises through zero with an ε₂ under 2, or under 5 if that zero is sharp. The strongest peak of energy loss can lie far higher. Over 8 eV ε₁ often grazes zero, so the plasmon can be many eV wide, and another zero could have counted. Its energy hasn't been tested against measurement."], "values": {"unscreened_plasma_energy_of_free_electrons_eV": 4.78, "lowest_plasmon_eV": 13.19, "interband_onset_eV": null, "reflectance_percent": {"450 nm": 35, "550 nm": 46, "633 nm": 61, "650 nm": 61}, "permittivity_at_633_nm": {"ε1": -7.3, "ε2": 13}, "dip_in_reflectance": {"wavelength_nm": 420, "reflectance_percent": 34}, "interband_ε2": {"0.5 eV": 71, "0.75 eV": 24, "1 eV": 28, "1.25 eV": 30, "1.5 eV": 19, "2 eV": 12, "3 eV": 8.6, "5 eV": 8.3}, "plasmonic_quality_−ε1/ε2_at_633_nm": 0.56, "colour_CIELAB": {"L*": 75, "a*": 7, "b*": 14, "C*": 15}, "sunlight_absorbed_by_an_opaque_piece_percent": 42, "daylight_through_a_10_nm_film_percent": 40, "absorption_of_a_small_sphere_in_water_um2_per_um3": {"400 to 700 nm": 22, "700 to 1350 nm": 5.9}, "mean_interband_ε2_from_800_to_2500_nm": 31}, "structure": {"cell": {"a": 6.294}, "sites": [["Sc", "4a", 0, 0, 0], ["Ni", "4c", 0.25, 0.25, 0.25], ["Cu", "4d", 0.75, 0.75, 0.75], ["In", "4b", 0.5, 0.5, 0.5]], "relaxed_in": "r²SCAN", "starting_structure": "a calculated one from the Open Quantum Materials Database"}, "ground_state": {"method": "r²SCAN", "program": "dft", "energy_above_hull_meV_per_atom": 37, "magnetic_order": "none"}, "notes_on_the_results": {"notes": ["The mean ε₁ first rises through zero at 2.45 eV, but with an ε₂ of 9.3 that is too damped to count as a plasmon. The lowest zero that is sharp, or has little loss, is the plasmon at 13.19 eV.", "Up to 8 eV, the mean ε₂ of the transitions between bands has local peaks of 34 at 1.2 eV, 15 at 4.1 eV and 9.4 at 5.8 eV. It is already over 1 at 0.3 eV, the lowest energy that is looked at, so no onset is given. A clear window, in which it stays under 1 just above the plasmon, is looked for only where the plasmon lies under 5 eV.", "Between 0.5 and 5 eV, a small sphere of it in water absorbs with its most prominent peak at 2.64 eV, where its cross-section for each volume is 26 μm² per μm³ and ε is 0.87 + 8.8i. By 5 eV that cross-section has risen further, to 64. The sphere's plasmon needs ε₁ near −3.5 and a small ε₂."]}, "run_times": {"this_property": ["r²SCAN single point with independent-particle optics (4 atoms, 1,024 k-points, 62 bands, k·p interpolation between the k-points): 26 s on 4 vCPUs (AMD EPYC)."]}}